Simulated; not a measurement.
{"formula": "K3NbSe4", "space_group": "Pnma", "property": "infrared spectrum", "method": {"name": "r²SCAN+rVV10, from the harmonic vibrations at Γ and the Born charges, with the response to a field in r²SCAN", "program": "dft", "known_error": "In our tests of r²SCAN on 200 measured infrared and Raman lines of 41 crystals, half of the frequencies were within 1.6% and nine in ten within 7%, soft ones worst, but no intensity was compared with a measurement."}, "notes": ["By symmetry, the optical modes are 14Ag + 10B1g + 14B2g + 10B3g, seen in Raman spectra alone; 13B1u + 9B2u + 13B3u, seen in infrared spectra alone; and 10Au, seen in neither.", "Only a few kinds of bond are examined in naming a mode's motion, so it may also stretch others.", "The lines are at their harmonic, transverse frequencies. Stability away from Γ wasn't calculated. Intensities are areas, averaged over directions and for a mole of the formula as it's written. A relative one has the largest as 100, and is null where symmetry forbids the line. Brackets give the direction of the field that is absorbed. Only the main shares of the kinetic energy are given.", "The remaining notes are on the crystal's structure and ground state.", "The gap in r²SCAN+rVV10 is typically 20 to 30% too narrow, by our tests."], "structure": {"cell": {"a": 9.597, "b": 11.005, "c": 9.659}, "sites": [["K", "4c", 0.1298, 0.25, 0.0886], ["K", "8d", 0.0562, 0.5457, 0.2923], ["Nb", "4c", 0.2122, 0.25, 0.5156], ["Se", "4c", 0.19, 0.25, 0.7624], ["Se", "4c", 0.4824, 0.25, 0.0848], ["Se", "8d", 0.1657, 0.5698, 0.9479]], "relaxed_in": "r²SCAN+rVV10", "starting_structure": "a calculated one from the Materials Project"}, "values": {"infrared_active_lines": 35, "strongest_line_cm-1": 325, "its_intensity_km_per_mol": 209, "total_intensity_km_per_mol": 996, "highest_polar_longitudinal_frequency_cm-1": 340, "lines": [{"frequency_cm-1": 27, "symmetry": "B1g", "relative_intensity": null, "raman_active": true, "kinetic_energy": "Se 76%, K 21%", "motion": "turns NbSe₄ groups"}, {"frequency_cm-1": 31, "symmetry": "B3g", "relative_intensity": null, "raman_active": true, "kinetic_energy": "Se 60%, K 33%"}, {"frequency_cm-1": 34, "symmetry": "B1u (∥ c)", "relative_intensity": 0, "raman_active": false, "kinetic_energy": "Se 61%, Nb 21%, K 18%", "motion": "shifts NbSe₄ groups"}, {"frequency_cm-1": 34, "symmetry": "Au", "relative_intensity": null, "raman_active": false, "kinetic_energy": "Se 88%", "motion": "turns NbSe₄ groups"}, {"frequency_cm-1": 39, "symmetry": "B2u (∥ b)", "relative_intensity": 11, "raman_active": false, "kinetic_energy": "Se 77%, K 23%", "motion": "turns NbSe₄ groups"}, {"frequency_cm-1": 39, "symmetry": "B2g", "relative_intensity": null, "raman_active": true, "kinetic_energy": "Se 68%, Nb 21%", "motion": "shifts NbSe₄ groups"}, {"frequency_cm-1": 44, "symmetry": "B3g", "relative_intensity": null, "raman_active": true, "kinetic_energy": "Se 78%"}, {"frequency_cm-1": 45, "symmetry": "Au", "relative_intensity": null, "raman_active": false, "kinetic_energy": "Se 67%, K 26%"}, {"frequency_cm-1": 46, "symmetry": "Ag", "relative_intensity": null, "raman_active": true, "kinetic_energy": "Se 72%, Nb 19%", "motion": "shifts NbSe₄ groups"}, {"frequency_cm-1": 51, "symmetry": "Ag", "relative_intensity": null, "raman_active": true, "kinetic_energy": "Se 65%, K 22%"}, {"frequency_cm-1": 51, "symmetry": "B2u (∥ b)", "relative_intensity": 2, "raman_active": false, "kinetic_energy": "Se 84%, K 16%", "motion": "turns NbSe₄ groups"}, {"frequency_cm-1": 54, "symmetry": "Au", "relative_intensity": null, "raman_active": false, "kinetic_energy": "Se 59%, K 32%"}, {"frequency_cm-1": 54, "symmetry": "B1g", "relative_intensity": null, "raman_active": true, "kinetic_energy": "Se 87%", "motion": "turns NbSe₄ groups"}, {"frequency_cm-1": 54, "symmetry": "Ag", "relative_intensity": null, "raman_active": true, "kinetic_energy": "Se 68%, K 19%"}, {"frequency_cm-1": 55, "symmetry": "B1u (∥ c)", "relative_intensity": 0, "raman_active": false, "kinetic_energy": "Se 85%", "motion": "turns NbSe₄ groups"}, {"frequency_cm-1": 55, "symmetry": "B2g", "relative_intensity": null, "raman_active": true, "kinetic_energy": "Se 85%", "motion": "turns NbSe₄ groups"}, {"frequency_cm-1": 55, "symmetry": "B3u (∥ a)", "relative_intensity": 0, "raman_active": false, "kinetic_energy": "Se 82%"}, {"frequency_cm-1": 57, "symmetry": "B3u (∥ a)", "relative_intensity": 0, "raman_active": false, "kinetic_energy": "Se 74%"}, {"frequency_cm-1": 60, "symmetry": "B2g", "relative_intensity": null, "raman_active": true, "kinetic_energy": "Se 59%, Nb 22%, K 20%", "motion": "shifts NbSe₄ groups"}, {"frequency_cm-1": 62, "symmetry": "B3g", "relative_intensity": null, "raman_active": true, "kinetic_energy": "Se 68%, K 31%", "motion": "turns NbSe₄ groups"}, {"frequency_cm-1": 63, "symmetry": "B1g", "relative_intensity": null, "raman_active": true, "kinetic_energy": "K 73%, Se 25%"}, {"frequency_cm-1": 65, "symmetry": "B2u (∥ b)", "relative_intensity": 11, "raman_active": false, "kinetic_energy": "K 67%, Se 31%"}, {"frequency_cm-1": 66, "symmetry": "Au", "relative_intensity": null, "raman_active": false, "kinetic_energy": "K 60%, Se 39%"}, {"frequency_cm-1": 68, "symmetry": "B3g", "relative_intensity": null, "raman_active": true, "kinetic_energy": "Se 58%, K 38%"}, {"frequency_cm-1": 69, "symmetry": "B1g", "relative_intensity": null, "raman_active": true, "kinetic_energy": "Se 71%, K 20%"}, {"frequency_cm-1": 74, "symmetry": "B3u (∥ a)", "relative_intensity": 0, "raman_active": false, "kinetic_energy": "K 68%, Se 30%"}, {"frequency_cm-1": 77, "symmetry": "Ag", "relative_intensity": null, "raman_active": true, "kinetic_energy": "Se 60%, K 39%", "motion": "bends NbSe₄ groups"}, {"frequency_cm-1": 82, "symmetry": "Au", "relative_intensity": null, "raman_active": false, "kinetic_energy": "K 74%, Se 26%"}, {"frequency_cm-1": 86, "symmetry": "B2u (∥ b)", "relative_intensity": 11, "raman_active": false, "kinetic_energy": "K 91%"}, {"frequency_cm-1": 87, "symmetry": "B1g", "relative_intensity": null, "raman_active": true, "kinetic_energy": "K 52%, Se 46%"}, {"frequency_cm-1": 88, "symmetry": "Ag", "relative_intensity": null, "raman_active": true, "kinetic_energy": "K 78%, Se 20%"}, {"frequency_cm-1": 89, "symmetry": "B3g", "relative_intensity": null, "raman_active": true, "kinetic_energy": "Se 59%, K 39%", "motion": "bends NbSe₄ groups"}, {"frequency_cm-1": 90, "symmetry": "B2g", "relative_intensity": null, "raman_active": true, "kinetic_energy": "Se 70%, K 29%", "motion": "bends NbSe₄ groups"}, {"frequency_cm-1": 91, "symmetry": "B3u (∥ a)", "relative_intensity": 15, "raman_active": false, "kinetic_energy": "K 79%, Se 20%"}, {"frequency_cm-1": 91, "symmetry": "B1u (∥ c)", "relative_intensity": 0, "raman_active": false, "kinetic_energy": "K 54%, Se 45%"}, {"frequency_cm-1": 92, "symmetry": "B1u (∥ c)", "relative_intensity": 33, "raman_active": false, "kinetic_energy": "K 72%, Se 27%"}, {"frequency_cm-1": 96, "symmetry": "B2g", "relative_intensity": null, "raman_active": true, "kinetic_energy": "K 69%, Se 30%"}, {"frequency_cm-1": 99, "symmetry": "B2u (∥ b)", "relative_intensity": 1, "raman_active": false, "kinetic_energy": "Se 77%, K 22%", "motion": "bends NbSe₄ groups"}, {"frequency_cm-1": 99, "symmetry": "B1u (∥ c)", "relative_intensity": 0, "raman_active": false, "kinetic_energy": "K 57%, Se 37%"}, {"frequency_cm-1": 101, "symmetry": "Ag", "relative_intensity": null, "raman_active": true, "kinetic_energy": "K 80%, Se 19%"}, {"frequency_cm-1": 102, "symmetry": "B3g", "relative_intensity": null, "raman_active": true, "kinetic_energy": "K 80%, Se 19%"}, {"frequency_cm-1": 102, "symmetry": "Au", "relative_intensity": null, "raman_active": false, "kinetic_energy": "Se 50%, K 49%"}, {"frequency_cm-1": 103, "symmetry": "B1g", "relative_intensity": null, "raman_active": true, "kinetic_energy": "K 55%, Se 41%"}, {"frequency_cm-1": 104, "symmetry": "B2g", "relative_intensity": null, "raman_active": true, "kinetic_energy": "K 54%, Se 32%"}, {"frequency_cm-1": 105, "symmetry": "B1g", "relative_intensity": null, "raman_active": true, "kinetic_energy": "K 77%, Se 18%"}, {"frequency_cm-1": 105, "symmetry": "B3u (∥ a)", "relative_intensity": 4, "raman_active": false, "kinetic_energy": "Se 68%, K 31%", "motion": "bends NbSe₄ groups"}, {"frequency_cm-1": 109, "symmetry": "B2g", "relative_intensity": null, "raman_active": true, "kinetic_energy": "K 65%, Se 33%"}, {"frequency_cm-1": 110, "symmetry": "B3g", "relative_intensity": null, "raman_active": true, "kinetic_energy": "K 84%, Se 15%"}, {"frequency_cm-1": 110, "symmetry": "B3u (∥ a)", "relative_intensity": 2, "raman_active": false, "kinetic_energy": "Se 54%, K 32%", "motion": "bends NbSe₄ groups"}, {"frequency_cm-1": 111, "symmetry": "Au", "relative_intensity": null, "raman_active": false, "kinetic_energy": "K 54%, Se 45%"}, {"frequency_cm-1": 111, "symmetry": "B2g", "relative_intensity": null, "raman_active": true, "kinetic_energy": "K 81%, Se 18%"}, {"frequency_cm-1": 112, "symmetry": "B1u (∥ c)", "relative_intensity": 1, "raman_active": false, "kinetic_energy": "Se 54%, K 33%", "motion": "bends NbSe₄ groups"}, {"frequency_cm-1": 112, "symmetry": "Ag", "relative_intensity": null, "raman_active": true, "kinetic_energy": "Se 68%, K 22%", "motion": "bends NbSe₄ groups"}, {"frequency_cm-1": 112, "symmetry": "Ag", "relative_intensity": null, "raman_active": true, "kinetic_energy": "K 74%, Se 25%"}, {"frequency_cm-1": 113, "symmetry": "B3u (∥ a)", "relative_intensity": 22, "raman_active": false, "kinetic_energy": "K 46%, Se 44%"}, {"frequency_cm-1": 115, "symmetry": "B2u (∥ b)", "relative_intensity": 10, "raman_active": false, "kinetic_energy": "K 59%, Se 33%"}, {"frequency_cm-1": 115, "symmetry": "B1u (∥ c)", "relative_intensity": 18, "raman_active": false, "kinetic_energy": "Se 59%, K 36%", "motion": "bends NbSe₄ groups"}, {"frequency_cm-1": 116, "symmetry": "Au", "relative_intensity": null, "raman_active": false, "kinetic_energy": "Se 70%, K 17%", "motion": "bends NbSe₄ groups"}, {"frequency_cm-1": 118, "symmetry": "B2u (∥ b)", "relative_intensity": 2, "raman_active": false, "kinetic_energy": "Se 63%, K 29%", "motion": "bends NbSe₄ groups"}, {"frequency_cm-1": 119, "symmetry": "Ag", "relative_intensity": null, "raman_active": true, "kinetic_energy": "Se 68%, K 19%", "motion": "bends NbSe₄ groups"}, {"frequency_cm-1": 120, "symmetry": "B1u (∥ c)", "relative_intensity": 0, "raman_active": false, "kinetic_energy": "Se 47%, K 46%"}, {"frequency_cm-1": 121, "symmetry": "B3u (∥ a)", "relative_intensity": 5, "raman_active": false, "kinetic_energy": "K 56%, Se 38%"}, {"frequency_cm-1": 125, "symmetry": "B3g", "relative_intensity": null, "raman_active": true, "kinetic_energy": "Se 68%, K 19%", "motion": "bends NbSe₄ groups"}, {"frequency_cm-1": 126, "symmetry": "B2g", "relative_intensity": null, "raman_active": true, "kinetic_energy": "Se 56%, K 37%", "motion": "bends NbSe₄ groups"}, {"frequency_cm-1": 127, "symmetry": "B1g", "relative_intensity": null, "raman_active": true, "kinetic_energy": "Se 67%, K 23%", "motion": "bends NbSe₄ groups"}, {"frequency_cm-1": 130, "symmetry": "B3u (∥ a)", "relative_intensity": 5, "raman_active": false, "kinetic_energy": "K 63%, Se 29%"}, {"frequency_cm-1": 130, "symmetry": "B2g", "relative_intensity": null, "raman_active": true, "kinetic_energy": "Se 48%, K 39%", "motion": "bends NbSe₄ groups"}, {"frequency_cm-1": 132, "symmetry": "Ag", "relative_intensity": null, "raman_active": true, "kinetic_energy": "K 63%, Se 30%"}, {"frequency_cm-1": 133, "symmetry": "B1u (∥ c)", "relative_intensity": 14, "raman_active": false, "kinetic_energy": "K 64%, Se 28%"}, {"frequency_cm-1": 135, "symmetry": "B2u (∥ b)", "relative_intensity": 22, "raman_active": false, "kinetic_energy": "K 70%, Se 30%"}, {"frequency_cm-1": 136, "symmetry": "B1g", "relative_intensity": null, "raman_active": true, "kinetic_energy": "K 72%, Se 28%"}, {"frequency_cm-1": 139, "symmetry": "Au", "relative_intensity": null, "raman_active": false, "kinetic_energy": "K 81%, Se 18%"}, {"frequency_cm-1": 140, "symmetry": "Ag", "relative_intensity": null, "raman_active": true, "kinetic_energy": "K 76%, Se 24%"}, {"frequency_cm-1": 141, "symmetry": "B3g", "relative_intensity": null, "raman_active": true, "kinetic_energy": "K 64%, Se 34%"}, {"frequency_cm-1": 142, "symmetry": "B2g", "relative_intensity": null, "raman_active": true, "kinetic_energy": "K 80%, Se 19%"}, {"frequency_cm-1": 143, "symmetry": "B1u (∥ c)", "relative_intensity": 2, "raman_active": false, "kinetic_energy": "K 84%, Se 16%"}, {"frequency_cm-1": 144, "symmetry": "B3u (∥ a)", "relative_intensity": 20, "raman_active": false, "kinetic_energy": "K 78%, Se 20%"}, {"frequency_cm-1": 255, "symmetry": "B3u (∥ a)", "relative_intensity": 0, "raman_active": false, "kinetic_energy": "Se 99%", "motion": "stretches Nb–Se symmetrically"}, {"frequency_cm-1": 255, "symmetry": "B2g", "relative_intensity": null, "raman_active": true, "kinetic_energy": "Se 99%", "motion": "stretches Nb–Se symmetrically"}, {"frequency_cm-1": 255, "symmetry": "B1u (∥ c)", "relative_intensity": 0, "raman_active": false, "kinetic_energy": "Se 99%", "motion": "stretches Nb–Se symmetrically"}, {"frequency_cm-1": 256, "symmetry": "Ag", "relative_intensity": null, "raman_active": true, "kinetic_energy": "Se 99%", "motion": "stretches Nb–Se symmetrically"}, {"frequency_cm-1": 322, "symmetry": "B3u (∥ a)", "relative_intensity": 48, "raman_active": false, "kinetic_energy": "Nb 59%, Se 41%", "motion": "stretches Nb–Se antisymmetrically"}, {"frequency_cm-1": 322, "symmetry": "Ag", "relative_intensity": null, "raman_active": true, "kinetic_energy": "Nb 59%, Se 41%", "motion": "stretches Nb–Se antisymmetrically"}, {"frequency_cm-1": 324, "symmetry": "B2g", "relative_intensity": null, "raman_active": true, "kinetic_energy": "Nb 58%, Se 42%", "motion": "stretches Nb–Se antisymmetrically"}, {"frequency_cm-1": 325, "symmetry": "B1u (∥ c)", "relative_intensity": 65, "raman_active": false, "kinetic_energy": "Nb 60%, Se 40%", "motion": "stretches Nb–Se antisymmetrically"}, {"frequency_cm-1": 325, "symmetry": "B2u (∥ b)", "relative_intensity": 100, "raman_active": false, "kinetic_energy": "Nb 61%, Se 39%", "motion": "stretches Nb–Se antisymmetrically"}, {"frequency_cm-1": 327, "symmetry": "Ag", "relative_intensity": null, "raman_active": true, "kinetic_energy": "Nb 59%, Se 41%", "motion": "stretches Nb–Se antisymmetrically"}, {"frequency_cm-1": 327, "symmetry": "Au", "relative_intensity": null, "raman_active": false, "kinetic_energy": "Nb 61%, Se 38%", "motion": "stretches Nb–Se antisymmetrically"}, {"frequency_cm-1": 329, "symmetry": "B1u (∥ c)", "relative_intensity": 20, "raman_active": false, "kinetic_energy": "Nb 57%, Se 42%", "motion": "stretches Nb–Se antisymmetrically"}, {"frequency_cm-1": 332, "symmetry": "B3u (∥ a)", "relative_intensity": 28, "raman_active": false, "kinetic_energy": "Nb 57%, Se 42%", "motion": "stretches Nb–Se antisymmetrically"}, {"frequency_cm-1": 335, "symmetry": "B3g", "relative_intensity": null, "raman_active": true, "kinetic_energy": "Nb 59%, Se 40%", "motion": "stretches Nb–Se antisymmetrically"}, {"frequency_cm-1": 336, "symmetry": "B1g", "relative_intensity": null, "raman_active": true, "kinetic_energy": "Nb 58%, Se 42%", "motion": "stretches Nb–Se antisymmetrically"}, {"frequency_cm-1": 337, "symmetry": "B2g", "relative_intensity": null, "raman_active": true, "kinetic_energy": "Nb 57%, Se 43%", "motion": "stretches Nb–Se antisymmetrically"}]}, "ground_state": {"method": "r²SCAN+rVV10", "program": "dft", "energy_above_hull_meV_per_atom": 0, "magnetic_order": "none"}, "notes_on_the_results": {"notes": ["The Born charges, as means over directions and each element's atoms, are 1.20 for K, 2.35 for Nb and −1.49 for Se. A line's dipole needn't follow from the mean Born charges, since their principal values run from 0.87 to 1.53 for K and from −3.02 to −0.70 for Se."]}, "run_times": {"this_property": ["r²SCAN+rVV10 finite-difference Γ-point phonons with their ground state (32 atoms, 3×3×3 k-mesh): 10 min on 16 vCPUs (Intel Xeon).", "r²SCAN DFPT permittivity and Born charges with their ground state (32 atoms, 3×3×3 k-mesh, further k-points of its own for the field's response): 2.6 min on 16 vCPUs (Intel Xeon).", "Together these used 3.5 vCPU-hours."]}}